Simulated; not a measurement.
{"formula": "FeIr5", "space_group": "P4/mmm", "property": "magnetic ground state among collinear orders", "method": {"name": "r²SCAN", "program": "dft", "known_error": "On metals of V to Ni other than oxides and halides in our tests, it told rightly whether a magnet has a net moment or is an antiferromagnet in 82 of 96, made strong magnets' net moments 14% too large on average, and gave moments to 13 of 22 that have no magnetic order. Its competing phases and elements may have used any of our builds. Put on one zero, their energies agreed within 0.13 meV per atom in nine of ten, but about one magnetic run in fifty ended in another state."}, "notes": ["The moments are spins alone, and a site's is that within a sphere whose radius is about 0.4 of its atom's shortest bond.", "A label such as Ir2 counts that element's sites, in the structure's order.", "The values with spin–orbit coupling rest on a further run, with no atom moved and the spins started along c. All the others leave it out.", "r²SCAN puts the magnetic metals Cr, Fe and Co too low in energy beside many of their compounds, so one that has been made can seem unstable, most of all where that element is among its competing phases.", "Plain r²SCAN's moments in the antiferromagnetic metals that we tested were about right where the measured ones are large, but 1 to 2 μB too high where those are about 2 μB or less. Plain r²SCAN also gives moments, small or large, to many metals that have no magnetic order."], "caution": "Some of these results are doubtful; see the notes after them.", "structure": {"cell": {"a": 2.72, "c": 11.243}, "sites": [["Fe", "1a", 0, 0, 0], ["Ir", "1d", 0.5, 0.5, 0.5], ["Ir", "2g", 0, 0, 0.3295], ["Ir", "2h", 0.5, 0.5, 0.1581]], "relaxed_in": "r²SCAN", "starting_structure": "a calculated one from the Alexandria database"}, "values": {"magnetic_order": "antiferromagnetic", "kind_of_order_is_decided_in_this_method": true, "net_moment_μB_per_formula_unit": 0.0, "site_moments_μB": {"Fe": [3.02, -3.02], "Ir2": [0.11, -0.11]}, "with_spin_orbit": {"sizes_of_spin_moments_μB": {"Fe": 3.01}}, "without_it_on_the_same_k_points": {"sizes_of_spin_moments_μB": {"Fe": 3.03}}, "list_of_orders": [{"order": "the ground state's order (spins opposed in all of the Fe–Fe pairs at 2.71 Å and none at 11.32 Å)", "energy_meV_per_magnetic_atom": -106}, {"order": "spins opposed in all of the Fe–Fe pairs at 2.71 Å and all at 11.32 Å", "energy_meV_per_magnetic_atom": -88}, {"order": "spins opposed in all of the Fe–Fe pairs at 2.71 Å and half at 11.32 Å", "energy_meV_per_magnetic_atom": -81}, {"order": "spins opposed in half of the Fe–Fe pairs at 2.71 Å and none at 11.32 Å", "energy_meV_per_magnetic_atom": -23}, {"order": "parallel spins", "energy_meV_per_magnetic_atom": 0}]}, "ground_state": {"method": "r²SCAN", "program": "dft", "energy_above_hull_meV_per_atom": 41}, "notes_on_the_results": {"notes": ["By their coarse meshes of k-points, the list's energies can be several meV off.", "Another structure of this formula, one from Alexandria in space group Cmmm, lies 19 meV per atom below the crystal.", "Spins are opposed in all of the Fe–Fe pairs at 2.72 Å and in none at 3.85 Å. The spins form alternating (110) layers, 1.9 Å apart.", "This is the lowest state found from ten collinear starts. The list's distances and energies, per Fe, are from rougher runs with fewer k-points, on the structure relaxed from parallel spins. With the two compared states relaxed and with the full k-points, this state lies 115 meV per Fe below parallel spins. The list leaves out further states, from −19.6 up."]}}